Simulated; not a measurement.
{"formula": "Sb4Se3S3", "space_group": "P2_1/m", "property": "spin–orbit splittings at the band edges", "method": {"name": "r²SCAN with spin–orbit coupling", "program": "dft", "known_error": "In our tests on 11 semiconductors with no atom heavier than tellurium, r²SCAN's split-off energies were typically 5% under the measured ones (in Carrier and Wei, arXiv:cond-mat/0403409), while its gaps are usually too narrow, and its spin splittings have had only one test against measurement (Sakano et al., arXiv:1205.3005)."}, "notes": ["The bands, and so the gap, were made self-consistent with spin–orbit coupling, with no atom moved.", "The crystal has an inversion, which with time reversal keeps every level twofold, so no band's spins are split.", "Coordinates of k are in the reciprocal axes of the conventional cell.", "The remaining notes are on the crystal's structure and ground state.", "Without spin–orbit coupling, a narrow gap in r²SCAN+rVV10 of a compound of Sb, Te, Hg or Tl can be too wide as well as too narrow."], "structure": {"cell": {"a": 11.366, "b": 3.913, "c": 11.876, "beta": 91}, "sites": [["Sb", "2e", 0.0246, 0.25, 0.3555], ["Sb", "2e", 0.4655, 0.25, 0.858], ["Sb", "2e", 0.6762, 0.25, 0.5312], ["Sb", "2e", 0.8296, 0.25, 0.0269], ["Se", "2e", 0.443, 0.25, 0.3698], ["Se", "2e", 0.697, 0.25, 0.2094], ["Se", "2e", 0.817, 0.25, 0.7128], ["S", "2e", 0.0586, 0.25, 0.8836], ["S", "2e", 0.1237, 0.25, 0.5415], ["S", "2e", 0.3784, 0.25, 0.0462]], "relaxed_in": "r²SCAN+rVV10", "starting_structure": "an ordered model of a disordered alloy, made by putting other elements into a structure from the Materials Project or the Crystallography Open Database and relaxing it with the learned potential PET-OMat"}, "values": {"r²SCAN_gap_without_the_coupling_eV": 1.19, "r²SCAN_gap_with_the_coupling_eV": 1.14, "valence_top_at": "near k = (0.17, 0, −0.42)", "conduction_bottom_at": "near k = (0.38, 0, −0.08)", "valence_spin_splitting_meV": 0, "valence_spin_splitting_coefficient_α_eV_Å": 0, "conduction_spin_splitting_meV": 0, "conduction_spin_splitting_coefficient_α_eV_Å": 0}, "measured": ["Measured on Sb4(SeS)3 (alloy, Pnma): band gap 1.33 eV (nanostructure, optical absorption)."], "ground_state": {"method": "r²SCAN+rVV10", "program": "dft", "energy_above_hull_meV_per_atom": 1, "magnetic_order": "none"}, "notes_on_the_results": {"notes": ["Without the coupling, neither edge is a threefold level that lies clear of the other bands, so no split-off energy is given."]}, "run_times": {"this_property": ["r²SCAN single point (20 atoms, 20 k-points): 14 s on 4 vCPUs (AMD EPYC).", "r²SCAN single point (20 atoms, 84 k-points): 10 s on 16 vCPUs (AMD EPYC).", "r²SCAN single point with band energies, 3 runs (20 atoms, 20 k-points): from 10 s (bands at 24 k-points) to 18 s (bands at 66 k-points) on 16 vCPUs (AMD EPYC), summing to 39 s.", "r²SCAN+SOC single point with band energies (20 atoms, 20 k-points, with a search for the band edges over many further k-points): 22 s on 16 vCPUs (AMD EPYC).", "Together these used 20 vCPU-minutes."]}}